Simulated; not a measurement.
{"formula": "La4PTe2S", "space_group": "P2/m", "property": "surface energy and work function", "of": {"face": "(1 1 1)", "termination": "2 La, with PTe2S at 0.15 Å beneath it as cut"}, "method": {"name": "r²SCAN+rVV10 on a slab", "program": "dft", "known_error": "In our r²SCAN tests, work functions were 0.2 eV too low on average and up to 0.7 (37 faces of 16 crystals), and five elements' mean surface energies within 21% of measurement; compounds' are untested."}, "notes": ["The surface stress is rough: in our test on one face of a metal, it went from 0.8 to 1.9 N/m with the mesh and the thickness.", "The cut breaks 5.2 La–Te (3.26 to 3.27 Å), 3.9 La–La (4.01 to 4.03 Å), 2.6 La–P (2.95 Å) and 2.6 La–S (2.96 Å) bonds per nm², for the two new faces together.", "The slab is bare and stoichiometric. A learned potential (PET-OMat) chose its cut and starting positions, from which r²SCAN+rVV10 relaxed it. A reconstruction may have been missed, and no other thickness was tried.", "The values leave out spin–orbit coupling."], "structure": {"cell": {"a": 7.489, "b": 4.329, "c": 7.793, "beta": 108.76}, "sites": [["La", "2m", 0.2593, 0, 0.7861], ["La", "2n", 0.2359, 0.5, 0.2143], ["P", "1a", 0, 0, 0], ["Te", "1f", 0, 0.5, 0.5], ["Te", "1g", 0.5, 0, 0.5], ["S", "1e", 0.5, 0.5, 0]], "relaxed_in": "r²SCAN+rVV10", "starting_structure": "a calculated one from the Alexandria database", "slab": {"atoms": 32, "thickness_A": 12.4, "surface_cell": {"a": 8.65, "b": 8.92, "gamma": 90.0}}}, "values": {"surface_energy_J_per_m2": 0.72, "work_function_eV": 2.68, "tensile_surface_stress_averaged_over_directions_N_per_m": 1.0, "outer_atoms_move_out_from_slab_middle_A": {"La": -0.2}}, "ground_state": {"method": "r²SCAN+rVV10", "program": "dft", "energy_above_hull_meV_per_atom": 0, "magnetic_order": "none"}, "run_times": {"this_property": ["The learned potential PET-OMat, first guess at the structure, which DFT may not use (8 atoms): 11 s on 4 vCPUs (AMD EPYC).", "The learned potential PET-OMat, screening and relaxations of candidate slabs, 3 runs (at most 112 atoms): from 38 s (1 face) to 2.5 min (13 faces) on 16 vCPUs (AMD EPYC), summing to 4.0 min.", "r²SCAN+rVV10 relaxation in a fixed cell, 3 runs (cell with vacuum): from 84 s to 2.5 min (both of those: 32 atoms, 25 k-points, 5 steps) on 16 vCPUs (Intel Xeon), summing to 5.3 min.", "r²SCAN+rVV10 single point, 6 runs: from 27 s (8 atoms, 1,001 k-points) to 86 s (32 atoms, 49 k-points, cell with vacuum) on 16 vCPUs (Intel Xeon), summing to 6.6 min.", "Together these used 4.2 vCPU-hours.", "These runs were for 3 cuts of its faces together."]}}